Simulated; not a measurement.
{"formula": "TaCrP", "space_group": "Pnma", "property": "phonon spectrum", "method": {"name": "harmonic phonons by finite displacements in r²SCAN", "program": "The DFT code for the forces and phonopy 4.13 for the interpolation, with our own scripts for the force constants and sums", "known_error": "In our tests on crystals that r²SCAN makes magnetic metals, the highest optical frequency at Γ, without any longitudinal shift, was typically 4% from the measured one and at worst 19% (12 crystals), but it gave a stable ferromagnet (hcp Co) a large imaginary mode in two programs."}, "notes": ["The force constants are from frozen waves at 9 distinct wavevectors, on a superlattice that is at least 14 Å across.", "The electrons are smeared by 0.15 eV, which weakens any anomaly that comes from the Fermi surface.", "The sums over the modes are given whether or not the crystal survives to each temperature, and leave out anharmonicity, thermal expansion, the electrons' part and the spins' part.", "The k-points can move a metal's low modes far: in our tests a denser mesh raised one by half in one metal, and made a large imaginary one real in another.", "An instability that the Fermi surface causes between the calculated wavevectors could be missed, as could a weak one to a uniform strain.", "The Debye temperature is that of a Debye spectrum with the same mean frequency, and can lie far from the usual one, which rests on the sound waves.", "The dispersion's lines are in the reciprocal axes of the conventional cell, and run from Γ up to the wave that doubles the primitive cell. A point with * is interpolated, which is least sure for the lowest branches, and can make a real mode imaginary.", "Wavevectors q are in the reciprocal axes of the conventional cell.", "The values leave out spin–orbit coupling.", "The remaining notes are on the crystal's structure and ground state.", "r²SCAN can give a metal moments that are too large, or that the real one lacks, and can choose the wrong order."], "values": {"has_imaginary_modes": false, "highest_frequency_cm-1": 437, "optical_frequencies_at_gamma_cm-1": [111, 116, 118, 120, 131, 131, 136, 137, 142, 183, 201, 204, 212, 238, 238, 249, 250, 280, 284, 284, 309, 328, 363, 367, 382, 394, 404, 409, 410, 421, 421, 424, 424], "frequencies_at_zone_boundary_cm-1": {"q = (0, 0, 1/2)": [73, 73, 82, 82, 114, 114, 130, 130, 131, 131, 133, 133, 191, 191, 207, 207, 243, 243, 249, 249, 263, 263, 298, 298, 353, 353, 382, 382, 401, 401, 409, 409, 422, 422, 422, 422], "q = (1/2, 0, 0)": [83, 83, 90, 90, 120, 120, 127, 127, 129, 129, 140, 140, 194, 194, 210, 210, 232, 232, 243, 243, 284, 284, 310, 310, 359, 359, 370, 370, 387, 387, 412, 412, 422, 422, 425, 425], "q = (1/2, 0, 1/2)": [102, 102, 106, 106, 113, 113, 118, 118, 131, 131, 132, 132, 192, 192, 204, 204, 245, 245, 260, 260, 263, 263, 299, 299, 359, 359, 376, 376, 403, 403, 412, 412, 414, 414, 423, 423], "q = (0, 1/2, 1/2)": [109, 109, 120, 120, 125, 125, 129, 129, 139, 139, 140, 140, 198, 198, 232, 232, 244, 244, 248, 248, 264, 264, 307, 307, 354, 354, 365, 365, 403, 403, 413, 413, 429, 429, 437, 437], "q = (0, 1/2, 0)": [110, 110, 119, 119, 123, 123, 128, 128, 139, 139, 141, 141, 201, 201, 232, 232, 244, 244, 245, 245, 268, 268, 302, 302, 354, 354, 365, 365, 400, 400, 414, 414, 433, 433, 436, 436], "q = (1/2, 1/2, 0)": [112, 112, 112, 112, 130, 130, 130, 130, 136, 136, 136, 136, 214, 214, 214, 214, 248, 248, 248, 248, 287, 287, 287, 287, 358, 358, 358, 358, 408, 408, 408, 408, 435, 435, 435, 435], "q = (1/2, 1/2, 1/2)": [113, 113, 113, 113, 132, 132, 132, 132, 136, 136, 136, 136, 211, 211, 211, 211, 247, 247, 247, 247, 290, 290, 290, 290, 357, 357, 357, 357, 408, 408, 408, 408, 434, 434, 434, 434]}, "dispersion_cm-1": {"(ζ, 0, 0)": {"ζ = 0": [0, 0, 0, 111, 116, 118, 120, 131, 131, 136, 137, 142, 183, 201, 204, 212, 238, 238, 249, 250, 280, 284, 284, 309, 328, 363, 367, 382, 394, 404, 409, 410, 421, 421, 424, 424], "ζ = 1/4*": [46, 52, 78, 109, 110, 116, 121, 125, 134, 135, 137, 144, 187, 199, 204, 213, 236, 236, 246, 247, 275, 287, 300, 310, 339, 365, 368, 376, 391, 397, 410, 412, 422, 422, 424, 425], "ζ = 1/2": [83, 83, 90, 90, 120, 120, 127, 127, 129, 129, 140, 140, 194, 194, 210, 210, 232, 232, 243, 243, 284, 284, 310, 310, 359, 359, 370, 370, 387, 387, 412, 412, 422, 422, 425, 425]}, "(0, ζ, 0)": {"ζ = 0": [0, 0, 0, 111, 116, 118, 120, 131, 131, 136, 137, 142, 183, 201, 204, 212, 238, 238, 249, 250, 280, 284, 284, 309, 328, 363, 367, 382, 394, 404, 409, 410, 421, 421, 424, 424], "ζ = 1/4*": [85, 85, 108, 115, 120, 122, 124, 128, 133, 135, 138, 139, 204, 205, 213, 218, 228, 246, 246, 262, 269, 275, 275, 308, 339, 359, 366, 374, 384, 403, 414, 416, 427, 429, 430, 431], "ζ = 1/2": [110, 110, 119, 119, 123, 123, 128, 128, 139, 139, 141, 141, 201, 201, 232, 232, 244, 244, 245, 245, 268, 268, 302, 302, 354, 354, 365, 365, 400, 400, 414, 414, 433, 433, 436, 436]}, "(0, 0, ζ)": {"ζ = 0": [0, 0, 0, 111, 116, 118, 120, 131, 131, 136, 137, 142, 183, 201, 204, 212, 238, 238, 249, 250, 280, 284, 284, 309, 328, 363, 367, 382, 394, 404, 409, 410, 421, 421, 424, 424], "ζ = 1/4*": [38, 44, 66, 100, 107, 122, 122, 131, 133, 135, 135, 139, 185, 198, 204, 210, 234, 249, 249, 250, 267, 277, 286, 306, 340, 361, 374, 382, 394, 408, 410, 411, 414, 421, 422, 427], "ζ = 1/2": [73, 73, 82, 82, 114, 114, 130, 130, 131, 131, 133, 133, 191, 191, 207, 207, 243, 243, 249, 249, 263, 263, 298, 298, 353, 353, 382, 382, 401, 401, 409, 409, 422, 422, 422, 422]}}, "density_of_states": {"bin_width_cm-1": 25, "percent_of_modes": [0, 0, 1, 3, 13, 16, 0, 2, 8, 8, 7, 5, 3, 1, 9, 4, 11, 8]}, "mean_frequency_cm-1": 255, "mean_frequency_by_element_cm-1": {"Ta": 131, "Cr": 272, "P": 361}, "debye_temperature_of_the_mean_frequency_K": 489, "widest_gap_cm-1": 39, "branch_groups": [{"branches": 12, "range_cm-1": [0, 144], "kinetic_energy_percent": {"Ta": 93}}, {"branches": 12, "range_cm-1": [183, 311], "kinetic_energy_percent": {"Cr": 78, "P": 16}}, {"branches": 12, "range_cm-1": [328, 437], "kinetic_energy_percent": {"P": 80, "Cr": 18}}], "zero_point_energy_meV_per_atom": 47.4, "vibrational_free_energy_meV_per_atom": {"50 K": 47, "100 K": 45, "200 K": 33, "298 K": 12, "600 K": -93, "1000 K": -290}, "vibrational_entropy_J_per_K_mol_atoms": {"50 K": 1.4, "100 K": 6.3, "200 K": 16.6, "298 K": 24.6, "600 K": 40.8, "1000 K": 53.2}, "isochoric_heat_capacity_J_per_K_mol_atoms": {"50 K": 3.8, "100 K": 10.7, "200 K": 18.6, "298 K": 21.6, "600 K": 24.0, "1000 K": 24.6}, "isochoric_specific_heat_at_298_K_J_per_g_K": 0.246, "mean_on_site_force_constant_N_per_m": {"Ta": 206, "Cr": 244, "P": 250}, "rms_displacement_along_one_axis_at_298_K_Å": {"Ta": 0.055, "Cr": 0.054, "P": 0.057}, "rms_displacement_along_one_axis_at_0_K_Å": {"Ta": 0.028, "Cr": 0.036, "P": 0.041}, "rms_displacement_by_axis_at_298_K_Å": {"Ta": {"a": 0.054, "b": 0.057, "c": 0.054}, "Cr": {"a": 0.054, "b": 0.056, "c": 0.053}, "P": {"a": 0.057, "b": 0.054, "c": 0.06}}}, "structure": {"cell": {"a": 6.244, "b": 3.512, "c": 7.36}, "sites": [["Ta", "4c", 0.03, 0.25, 0.1719], ["Cr", "4c", 0.1435, 0.25, 0.5614], ["P", "4c", 0.2695, 0.25, 0.8688]], "relaxed_in": "r²SCAN", "starting_structure": "a calculated one from the Materials Project"}, "ground_state": {"method": "r²SCAN", "program": "dft", "energy_above_hull_meV_per_atom": 0, "magnetic_order": "ferromagnetic"}, "notes_on_the_results": {"notes": ["The zone's boundary is listed only where a wave doubles the cell. The softest mode there has 78% of its kinetic energy on Ta and 13% on Cr, and moves the atoms mostly along a. Ta moves furthest.", "The forces are those of its calculated ferromagnetic order at 0 K."]}, "run_times": {"this_property": ["r²SCAN single point, 69 runs (spin-polarised): from 23 s (12 atoms, 720 k-points) to 8.5 min (48 atoms, 180 k-points) on 16 vCPUs (AMD EPYC), summing to 4.6 h.", "phonopy, phonon spectrum and thermal properties from given force constants (12 atoms): 2 s on 4 vCPUs (AMD EPYC).", "phonopy, phonon density of states from given force constants (12 atoms): 2 s on 4 vCPUs (AMD EPYC).", "phonopy, phonon dispersion from given force constants (12 atoms): 2 s on 4 vCPUs (AMD EPYC).", "Together these used 73 vCPU-hours."]}}